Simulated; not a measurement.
{"formula": "Y10Ge3Se7", "space_group": "C2/m", "property": "relaxed structure and formation energy", "method": {"name": "r²SCAN", "program": "dft", "known_error": "On compounds other than oxides and halides in our tests, it missed measured formation enthalpies by 0.06 eV per atom and volumes by 1.6% on average. Its competing phases and elements may have used any of our builds. Put on one zero, their energies agreed within 0.13 meV per atom in nine of ten, but about one magnetic run in fifty ended in another state."}, "notes": ["A learned potential took the relaxation's first steps, and DFT finished it. No distortion of lower symmetry was looked for, except any that an order of spins or orbitals brings, so the crystal may be unstable against one.", "The hull is built from a list of measured and predicted phases of these elements, in the same method. Most of those were relaxed by a learned potential and then loosely by DFT, which in a few left the potential's cell as it was.", "In our tests the cohesive energies of 22 transition metals missed by 0.4 eV per atom on average, and a compound carries its elements' errors in proportion.", "The states at the Fermi level are averaged over about 0.1 eV.", "A label such as Y1 counts that element's sites, in the structure's order.", "The formation energy is relative to hcp Y (ferromagnetic in r²SCAN, unlike the real metal; the moments lower that metal by about 40 meV per Y atom), diamond Ge and trigonal Se.", "Our list of phases has no other structure of this formula, so none was compared."], "values": {"formation_energy_eV_per_atom": -1.846, "energy_above_hull_meV_per_atom": 0, "cohesive_energy_eV_per_atom": 5.37, "band_gap_eV": 0.0, "states_at_fermi_level_per_eV_per_atom": 0.32, "unenhanced_sommerfeld_coefficient_mJ_per_K2_per_mol_of_atoms": 0.76, "density_g_per_cm3": 5.62, "volume_Å3_per_atom": 24.51, "magnetic_order": "none", "dimensions_of_bonding": 3, "is_polar": false, "nearest_neighbours_Å": {"Y–Ge": 2.82, "Y–Se": 2.9}, "neighbours": {"Y1": "1 Ge at 2.82 Å and 5 Se (2 at 2.90, 2 at 2.91 and 1 at 3.01 Å)", "Y2": "2 Ge at 2.84 and 2.85 Å and 4 Se at 2.90 to 2.99 Å", "Y3": "2 Ge at 2.88 and 2.90 Å and 4 Se (1 at 2.90, 2 at 2.91 and 1 at 2.92 Å)", "Ge1 and Ge2": "6 Y at 2.82 to 2.90 Å [octahedron]", "Se1, Se2, Se3 and Se4": "6 Y at 2.90 to 3.01 Å"}, "shortest_distances_of_other_pairs_Å": {"Y–Y": 3.9}, "lowest_mixture_of_other_formulas": [{"formula": "Y3GeSe2", "space_group": "Immm", "share_of_atoms": 0.6, "formation_energy_eV_per_atom": -1.82, "structure_is_from": "OQMD"}, {"formula": "Y4GeSe3", "space_group": "I4/mmm", "share_of_atoms": 0.4, "formation_energy_eV_per_atom": -1.881, "structure_is_from": "Alexandria"}], "energy_above_that_mixture_meV_per_atom": -1}, "structure": {"cell": {"a": 7.116, "b": 20.509, "c": 7.133, "beta": 109.64}, "sites": [["Y", "4i", 0.2433, 0, 0.7595], ["Y", "8j", 0.2498, 0.2027, 0.737], ["Y", "8j", 0.2504, 0.0997, 0.2496], ["Ge", "2a", 0, 0, 0], ["Ge", "4h", 0, 0.302, 0.5], ["Se", "2d", 0, 0.5, 0.5], ["Se", "4g", 0, 0.2002, 0], ["Se", "4g", 0, 0.399, 0], ["Se", "4h", 0, 0.0989, 0.5]], "relaxed_in": "r²SCAN", "before_relaxation": {"source": "a guess, made by putting other elements into another crystal's structure, and relaxing or resizing it with learned potentials", "space_group": "C2/m", "cell": {"a": 7.141, "b": 20.492, "c": 7.115, "beta": 109.52}, "sites": [["Y", "4i", 0.2444, 0, 0.7583], ["Y", "8j", 0.249, 0.2028, 0.7374], ["Y", "8j", 0.25, 0.0998, 0.2494], ["Ge", "2a", 0, 0, 0], ["Ge", "4h", 0, 0.3026, 0.5], ["Se", "2d", 0, 0.5, 0.5], ["Se", "4g", 0, 0.2002, 0], ["Se", "4g", 0, 0.3993, 0], ["Se", "4h", 0, 0.0991, 0.5]]}}, "notes_on_the_results": {"notes": ["Through its 5 Se, Y1 shares edges with 8 Y, and corners with 9 Y (Y–Se–Y 88 to 180°). Through its 4 Se, Y2 shares edges with 5 Y, and corners with 10 Y (Y–Se–Y 86 to 178°). Through its 4 Se, Y3 shares edges with 4 Y, and corners with 12 Y (Y–Se–Y 88 to 180°). That count leaves out Ge.", "The relaxed crystal is itself among the listed phases, one built by analogy with a form of Sm₁₀Sb₃Se₇.", "No lower state came from starting with parallel spins."]}, "run_times": {"relaxation_and_ground_state": ["The learned potential PET-MAD, first guess at the structure, which DFT may not use (20 atoms): 11 s on 4 vCPUs (Intel Xeon).", "r²SCAN single point (20 atoms, 24 k-points, spin-polarised): 43 s on 4 vCPUs (Intel Xeon).", "r²SCAN single point, 4 runs (20 atoms): from 9 s (75 k-points, light settings) to 31 s (75 k-points, spin-polarised, light settings) on 16 vCPUs, summing to 69 s.", "r²SCAN relaxation, 2 runs (20 atoms, 4 steps): 34 s (108 k-points) and 71 s (240 k-points) on 16 vCPUs (Intel Xeon).", "r²SCAN single point with band energies (20 atoms, 96 k-points, bands at 173 k-points): 31 s on 16 vCPUs (AMD EPYC).", "Together these used 58 vCPU-minutes."]}}